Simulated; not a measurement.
{"formula": "YGeS", "space_group": "P4/nmm", "property": "relaxed structure and formation energy", "method": {"name": "r²SCAN", "program": "dft", "known_error": "On compounds other than oxides and halides in our tests, it missed measured formation enthalpies by 0.06 eV per atom and volumes by 1.6% on average. Its competing phases and elements may have used any of our builds. Put on one zero, their energies agreed within 0.13 meV per atom in nine of ten, but about one magnetic run in fifty ended in another state."}, "notes": ["A learned potential took the relaxation's first steps, and DFT finished it. No distortion of lower symmetry was looked for, except any that an order of spins or orbitals brings, so the crystal may be unstable against one.", "The hull is built from a list of measured and predicted phases of these elements, in the same method. Most of those were relaxed by a learned potential and then loosely by DFT, which in a few left the potential's cell as it was.", "In our tests the cohesive energies of 22 transition metals missed by 0.4 eV per atom on average, and a compound carries its elements' errors in proportion.", "The states at the Fermi level are averaged over about 0.1 eV.", "The formation energy is relative to hcp Y (ferromagnetic in r²SCAN, unlike the real metal; the moments lower that metal by about 40 meV per Y atom), diamond Ge and orthorhombic S₈.", "Our list of phases has no other structure of this formula, so none was compared."], "values": {"formation_energy_eV_per_atom": -1.52, "energy_above_hull_meV_per_atom": 66, "cohesive_energy_eV_per_atom": 5.17, "band_gap_eV": 0.0, "states_at_fermi_level_per_eV_per_atom": 0.3, "unenhanced_sommerfeld_coefficient_mJ_per_K2_per_mol_of_atoms": 0.71, "density_g_per_cm3": 5.12, "volume_Å3_per_atom": 20.93, "magnetic_order": "none", "dimensions_of_bonding": 3, "is_polar": false, "nearest_neighbours_Å": {"Ge–Ge": 2.66, "Y–S": 2.76}, "neighbours": {"Y": "5 S (4 at 2.76 and 1 at 2.89 Å) and 4 Ge at 3.23 Å", "Ge": "4 Ge at 2.66 Å and 4 Y at 3.23 Å", "S": "5 Y (4 at 2.76 and 1 at 2.89 Å) [SY₅ square pyramid]"}, "shortest_distances_of_other_pairs_Å": {"Y–Y": 3.77}, "lowest_mixture_of_other_formulas": [{"formula": "Y5GeS5", "space_group": "C2/m", "share_of_atoms": 0.733, "formation_energy_eV_per_atom": -2.162, "structure_is_from": "Alexandria"}, {"formula": "Ge", "share_of_atoms": 0.267}], "energy_above_that_mixture_meV_per_atom": 66}, "structure": {"origin_choice": 2, "cell": {"a": 3.769, "c": 8.843}, "sites": [["Y", "2c", 0.25, 0.25, 0.2961], ["Ge", "2a", 0.75, 0.25, 0], ["S", "2c", 0.25, 0.25, 0.6224]], "relaxed_in": "r²SCAN", "before_relaxation": {"source": "a calculated one from the Alexandria database", "space_group": "P4/nmm", "origin_choice": 2, "cell": {"a": 3.793, "c": 8.833}, "sites": [["Y", "2c", 0.25, 0.25, 0.2968], ["Ge", "2a", 0.75, 0.25, 0], ["S", "2c", 0.25, 0.25, 0.6232]]}}, "notes_on_the_results": {"notes": ["Through its 5 S, Y shares edges with 8 Y, and corners with 4 Y (Y–S–Y 150°). That count leaves out Ge.", "No lower state came from starting with parallel spins. The first, coarse run had moments, which died in the relaxation."]}, "run_times": {"relaxation_and_ground_state": ["The learned potential PET-MAD, first guess at the structure, which DFT may not use (6 atoms): 11 s on 4 vCPUs (AMD EPYC).", "r²SCAN single point, 5 runs (6 atoms): from 3 s (256 k-points, light settings) to 8 s (256 k-points, spin-polarised, light settings) on 4 vCPUs (AMD EPYC), summing to 27 s.", "r²SCAN relaxation, 2 runs (6 atoms): 7 s (648 k-points, 4 steps) and 8 s (294 k-points, spin-polarised, 5 steps) on 16 vCPUs (AMD EPYC).", "r²SCAN single point with band energies (6 atoms, 384 k-points, bands at 178 k-points): 6 s on 4 vCPUs (AMD EPYC).", "Together these used 6.9 vCPU-minutes."]}}